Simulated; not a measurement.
{"formula": "YNiGa4", "space_group": "Cmcm", "property": "pair of antisites", "of": {"defect": "two of Ga, Ni and Y on each other's sites", "charge": 0}, "method": {"name": "r²SCAN supercell, relaxed in a fixed cell", "program": "dft", "known_error": "It wasn't checked against measurement; in our tests larger cells changed it by up to 0.52 eV, and may change it by more where the two atoms aren't neighbours or leave their sites."}, "notes": ["An element's sites are numbered in the order in which the structure lists them."], "structure": {"cell": {"a": 4.06, "b": 15.184, "c": 6.543}, "sites": [["Y", "4c", 0, 0.3815, 0.25], ["Ni", "4c", 0, 0.7242, 0.25], ["Ga", "4a", 0, 0, 0], ["Ga", "4c", 0, 0.5717, 0.25], ["Ga", "8f", 0, 0.1865, 0.0524]], "relaxed_in": "r²SCAN", "starting_structure": "a calculated one from the Materials Project"}, "values": {"energy_to_exchange_two_nearby_atoms_eV": null}, "ground_state": {"method": "r²SCAN", "program": "dft", "energy_above_hull_meV_per_atom": 8, "magnetic_order": "none"}, "notes_on_the_results": {"notes": ["Its energy isn't settled. A pair that lies 2.60 eV above the cheapest fails a check. The supercell's run with both atoms back on their own sites didn't finish, so it isn't known how much the crystal itself gains by distorting. One Y lies 5.5 Å away, about as far as the supercell reaches, yet its bond to one Ga, which is 4.9 Å from the defect, goes from 3.35 to 5.55 Å. So the distortion may be that of the defect and its copies together, and a lone one's may differ. In a supercell of 48 atoms that repeats every 9.7 Å, the calculation gave 1.20 eV for the exchange of Ga2–Ni (2.32 Å). A lone swap's energy in this crystal may be very different, so nothing here counts as a value. A learned potential (PET-OMat) gave DFT its first guess. Ni–Y (3.13 Å) doesn't count, since on relaxing one of the two atoms goes back to its own site."]}, "run_times": {"this_property": ["The learned potential PET-OMat, relaxations of a supercell with an antisite pair, 2 runs (48 atoms): 51 s (10 defect positions) and 57 s (1 defect position) on 16 vCPUs (AMD EPYC).", "r²SCAN relaxation in a fixed cell, 9 runs (48 atoms, 24 k-points): from 52 s (4 steps) to 5.1 min (22 steps) on 16 vCPUs (Intel Xeon), summing to 20 min.", "r²SCAN single point, 18 runs (48 atoms): from 38 s (24 k-points, spin-polarised) to 4.8 min (192 k-points) on 16 vCPUs, summing to 28 min.", "r²SCAN single point, 2 runs (12 atoms): 23 s (96 k-points) and 50 s (768 k-points) on 4 vCPUs (Intel Xeon).", "r²SCAN relaxation in a fixed cell, stopped by an error, 2 runs (48 atoms, 24 k-points): 21 to 22 min each on 16 vCPUs (Intel Xeon).", "r²SCAN relaxation in a fixed cell, stopped by an error (48 atoms, 24 k-points): 25 min on 32 vCPUs (Intel Xeon).", "Together these used 38 vCPU-hours.", "Its runs, timed or not, include those on the perfect crystal."]}}